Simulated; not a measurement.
{"formula": "SrPt2Al5", "space_group": "Immm", "property": "relaxed structure and formation energy", "method": {"name": "r²SCAN", "program": "dft", "known_error": "On alloys and other crystals with few anions or none in our tests, it missed measured formation enthalpies by 0.05 eV per atom and volumes by 1.5% on average. Its competing phases and elements may have used one too. Put on one zero, their energies agreed within 0.13 meV per atom in nine of ten, but about one magnetic run in fifty ended in another state."}, "notes": ["A learned potential took the relaxation's first steps, and DFT finished it. No distortion of lower symmetry was looked for, except any that an order of spins or orbitals brings, so the crystal may be unstable against one.", "The values with spin–orbit coupling rest on a further run, with no atom moved. All the others leave it out.", "The hull is built from a list of measured and predicted phases of these elements, in the same method. Most of those were relaxed by a learned potential and then loosely by DFT, which in a few left the potential's cell as it was.", "In our tests the cohesive energies of 22 transition metals missed by 0.4 eV per atom on average, and a compound carries its elements' errors in proportion.", "The states at the Fermi level are averaged over about 0.1 eV.", "A label such as Al1 counts that element's sites, in the structure's order.", "The formation energy is relative to fcc Sr (ferromagnetic in r²SCAN, unlike the real metal; the moments lower that metal by about 8 meV per Sr atom), fcc Pt and fcc Al.", "Our list of phases has no other structure of this formula, so none was compared."], "structure": {"cell": {"a": 4.112, "b": 7.338, "c": 10.077}, "sites": [["Sr", "2a", 0, 0, 0], ["Pt", "4j", 0.5, 0, 0.2629], ["Al", "2d", 0.5, 0, 0.5], ["Al", "8l", 0, 0.189, 0.3419]], "relaxed_in": "r²SCAN", "before_relaxation": {"source": "a calculated one, made by putting other elements into a structure from the Materials Project or the Crystallography Open Database and relaxing it with the learned potential PET-OMat", "space_group": "Immm", "cell": {"a": 4.114, "b": 7.362, "c": 10.166}, "sites": [["Sr", "2a", 0, 0, 0], ["Pt", "4j", 0.5, 0, 0.2628], ["Al", "2d", 0.5, 0, 0.5], ["Al", "8l", 0, 0.1904, 0.3458]]}}, "values": {"formation_energy_eV_per_atom": -0.877, "energy_above_hull_meV_per_atom": 15, "cohesive_energy_eV_per_atom": 4.77, "band_gap_eV": 0.0, "states_at_fermi_level_per_eV_per_atom": 0.28, "unenhanced_sommerfeld_coefficient_mJ_per_K2_per_mol_of_atoms": 0.67, "density_g_per_cm3": 6.69, "volume_Å3_per_atom": 19.01, "magnetic_order": "none", "formation_energy_with_spin_orbit_eV_per_atom": -0.87, "band_gap_with_spin_orbit_eV": 0.0, "states_at_fermi_level_with_spin_orbit_per_eV_per_atom": 0.3, "dimensions_of_bonding": 3, "is_polar": false, "nearest_neighbours_Å": {"Pt–Al": 2.39, "Sr–Pt": 3.35}, "neighbours": {"Sr": "4 Pt at 3.35 Å, 14 Al (8 at 3.46, 2 at 3.67 and 4 at 3.71 Å) and 2 Sr at 4.11 Å", "Pt": "7 Al (1 at 2.39, 2 at 2.51 and 4 at 2.60 Å) and 2 Sr at 3.35 Å", "Al1": "2 Pt at 2.39 Å (180° apart), 8 Al at 2.95 Å and 2 Sr at 3.67 Å", "Al2": "3 Pt (1 at 2.51 and 2 at 2.60 Å), 6 Al at 2.77 to 3.19 Å and 3 Sr (2 at 3.46 and 1 at 3.71 Å)"}, "lowest_mixture_of_other_formulas": [{"formula": "Sr2Pt3Al8", "space_group": "P4_2/nmc", "share_of_atoms": 0.812, "formation_energy_eV_per_atom": -0.875, "structure_is_from": "OQMD"}, {"formula": "PtAl2", "space_group": "Fm-3m", "share_of_atoms": 0.188, "formation_energy_eV_per_atom": -0.966, "structure_is_from": "the Materials Project"}], "energy_above_that_mixture_meV_per_atom": 15}, "notes_on_the_results": {"notes": ["The relaxed crystal is itself among the listed phases, one from OQMD.", "No moments survive from a start with parallel spins."]}, "run_times": {"relaxation_and_ground_state": ["The learned potential PET-MAD, first guess at the structure, which DFT may not use (8 atoms): 15 s on 4 vCPUs (AMD EPYC).", "r²SCAN single point, 4 runs (8 atoms): from 8 s (72 k-points, spin-polarised) to 13 s (576 k-points) on 4 vCPUs (AMD EPYC), summing to 41 s.", "r²SCAN relaxation, 2 runs (8 atoms): 8 s (288 k-points, 5 steps) and 10 s (576 k-points, 4 steps) on 16 vCPUs (AMD EPYC).", "r²SCAN single point with band energies (8 atoms, 288 k-points, bands at 244 k-points): 9 s on 16 vCPUs (AMD EPYC).", "r²SCAN single point with density of states (8 atoms, 135 k-points, 1,080-point k-mesh for the density of states): 17 s on 4 vCPUs (AMD EPYC).", "r²SCAN+SOC single point with density of states (8 atoms, 135 k-points, 1,080-point k-mesh for the density of states): 18 s on 16 vCPUs (AMD EPYC).", "Together these used 17 vCPU-minutes."]}}